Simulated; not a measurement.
{"formula": "Cu3In3Ta2S8", "space_group": "C2", "property": "electric field gradients and quadrupole couplings", "method": {"name": "r²SCAN", "program": "dft", "known_error": "In our tests on 74 crystals, 83 quadrupole couplings of various elements lay typically 10% from the measured ones, and within 25% four times in five, though small ones can be far off."}, "notes": ["The gradients are for atoms at rest. Vzz is the tensor's principal value of largest size. A coupling is the size of eQVzz/h, for the isotope's tabulated quadrupole moment Q (Stone, IAEA, INDC(NDS)-0833, 2021). A site's number counts its element's sites in the structure's order.", "Spin–orbit coupling is left out, which can move the gradients at and beside In and Ta. In our tests it moved some heavy elements' by next to nothing, and Bi's in Bi₂Se₃ by over half.", "The remaining notes are on the crystal's structure and ground state.", "r²SCAN puts Cu's and Ag's filled d levels too high, so such a compound's gap is typically 0.6 to 1.1 eV too narrow, and can close."], "caution": "Some of these results are doubtful; see the notes after them.", "values": {"sites": {"Cu1": {"Vzz_1e21_V_per_m2": -1.32, "asymmetry": 0.47, "Vzz_axis": "at 47° to its shortest bond (to S)", "isotope": "63Cu", "quadrupole_coupling_size_MHz": 7.03, "highest_NQR_line_MHz": 3.64}, "Cu2": {"Vzz_1e21_V_per_m2": -1.54, "asymmetry": 0.45, "Vzz_axis": "at 40° to its shortest bond (to S)", "isotope": "63Cu", "quadrupole_coupling_size_MHz": 8.22, "highest_NQR_line_MHz": 4.25}, "In1": {"Vzz_1e21_V_per_m2": -4.27, "asymmetry": 0.99, "isotope": "115In", "quadrupole_coupling_size_MHz": 79.7, "highest_NQR_line_MHz": 12.2}, "In2": {"Vzz_1e21_V_per_m2": -4.43, "asymmetry": 0.37, "isotope": "115In", "quadrupole_coupling_size_MHz": 82.7, "highest_NQR_line_MHz": 13.6}, "Ta": {"Vzz_1e21_V_per_m2": -12.2, "asymmetry": 0.41, "isotope": "181Ta", "quadrupole_coupling_size_MHz": 935, "highest_NQR_line_MHz": 197}, "S1": {"Vzz_1e21_V_per_m2": 3.75, "asymmetry": 0.84, "isotope": "33S", "quadrupole_coupling_size_MHz": 6.29, "highest_NQR_line_MHz": 3.49}, "S2": {"Vzz_1e21_V_per_m2": -3.37, "asymmetry": 0.92, "isotope": "33S", "quadrupole_coupling_size_MHz": 5.65, "highest_NQR_line_MHz": 3.2}, "S3": {"Vzz_1e21_V_per_m2": 3.98, "asymmetry": 0.93, "isotope": "33S", "quadrupole_coupling_size_MHz": 6.68, "highest_NQR_line_MHz": 3.79}, "S4": {"Vzz_1e21_V_per_m2": 3.14, "asymmetry": 0.49, "isotope": "33S", "quadrupole_coupling_size_MHz": 5.26, "highest_NQR_line_MHz": 2.74}}}, "structure": {"cell": {"a": 19.455, "b": 5.546, "c": 7.604, "beta": 96.46}, "sites": [["Cu", "2a", 0, 0, 0], ["Cu", "4c", 0.124, 0.4968, 0.1747], ["In", "2b", 0, 0.7986, 0.5], ["In", "4c", 0.1872, 0.1371, 0.7357], ["Ta", "4c", 0.1299, -0.0037, 0.1904], ["S", "4c", 0.0373, 0.2306, 0.2476], ["S", "4c", 0.0946, 0.7682, 0.9437], ["S", "4c", 0.1612, 0.7358, 0.4177], ["S", "4c", 0.2154, 0.2492, 0.1205]], "relaxed_in": "r²SCAN", "starting_structure": "a calculated one from the Open Quantum Materials Database"}, "ground_state": {"method": "r²SCAN", "program": "dft", "energy_above_hull_meV_per_atom": 116, "magnetic_order": "none"}, "notes_on_the_results": {"notes": ["By Löwdin's projections, Cu1's d orbitals hold 9.72 electrons, and dxy + dx²−y² − (dxz + dyz)/2 − dz² is +0.03, with z along the axis of Vzz; Cu2's d orbitals hold 9.72 electrons, and dxy + dx²−y² − (dxz + dyz)/2 − dz² is +0.03, with z along the axis of Vzz. These counts move charge from anions to cations, so they compare only between sites with like neighbours, and to about 0.03 electron. A positive imbalance makes Vzz more positive, but uneven p orbitals, which aren't counted, often outweigh it.", "Where the asymmetry is near 1, Vzz's sign and axis say little.", "The remaining notes are on the crystal's structure and ground state.", "The crystal's relaxation moved far from the starting structure."]}, "run_times": {"this_property": ["r²SCAN single point with electric field gradients (16 atoms, 135 k-points): 25 s on 16 vCPUs (AMD EPYC).", "r²SCAN single point (16 atoms, 135 k-points): 29 s on 16 vCPUs (AMD EPYC).", "Together these used 14 vCPU-minutes."]}}